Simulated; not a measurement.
{"formula": "AcPaSi2O8", "space_group": "I-4m2", "property": "refractive index and optical absorption", "method": {"name": "r²SCAN with spin–orbit coupling, by independent particles, with the shift that would give HSE06's gap without the coupling, and without excitons, local fields or phonons", "program": "dft", "known_error": "In our tests it missed 15 measured gaps of compounds of Tl, Pb or Bi by 0.4 eV on average, mostly too low, and eight refractive indices were 4% too high."}, "notes": ["Each transition is smeared by 0.1 eV, which limits how well an onset is placed.", "r²SCAN misplaces the f levels of Pa, so the transitions from or to them are unreliable.", "The remaining notes are on the crystal's structure and ground state.", "Few compounds of Pa have been made, so a missing competing phase is likelier than usual.", "Where empty 5f levels set the gap, that in r²SCAN can be far narrower than a hybrid functional's, and we haven't tested it against measurement.", "With spin–orbit coupling a gap in r²SCAN is usually too narrow, so it needn't be nearer the real one than the gap without."], "values": {"refractive_index_at_long_wavelengths": 1.9, "electronic_permittivity": 3.59, "refractive_index_at_589_nm": 1.94, "refractive_index_at_589_nm_by_polarisation": {"across c": 1.91, "along c": 2.0}, "birefringence_at_long_wavelengths": 0.084, "birefringence_at_589_nm": 0.088, "abbe_number": 26, "onset_of_direct_absorption_at_1_per_μm_eV": 3.98, "onset_above_band_gap_eV": 0.04, "onset_of_direct_absorption_at_10_per_μm_eV": 4.16, "direct_absorption_at_589_nm_per_μm": 0, "efficiency_of_an_ideal_solar_cell_0.5_μm_thick_by_direct_absorption_percent": 0.0}, "structure": {"cell": {"a": 7.207, "c": 6.28}, "sites": [["Ac", "2a", 0, 0, 0], ["Pa", "2c", 0, 0.5, 0.25], ["Si", "2b", 0, 0, 0.5], ["Si", "2d", 0, 0.5, 0.75], ["O", "8i", 0.1869, 0, 0.6528], ["O", "8i", 0.3346, 0, 0.0729]], "relaxed_in": "r²SCAN", "starting_structure": "a calculated one from the Alexandria database"}, "ground_state": {"method": "r²SCAN", "program": "dft", "energy_above_hull_meV_per_atom": 75, "magnetic_order": "none"}, "notes_on_the_results": {"notes": ["Every transition is moved up by 1.33 eV, which without the coupling would make the least direct gap 4.30 eV, as in HSE06. The coupling narrows r²SCAN's least direct gap by 0.32 eV, to 2.65 eV, which the shift makes 3.98 eV. It narrows r²SCAN's band gap by 0.33 eV, and the same change turns the 4.28 eV in HSE06 into 3.95 eV.", "Up to 11 eV, the mean ε₂, smoothed by 0.1 eV, has peaks of 1.7 at 4.4 eV, 2.8 at 5.2 eV, 2.2 at 5.9 eV and 1.6 at 8.8 eV.", "Without the coupling, by the same functional and shift, absorption would reach 1 per μm at 4.30 eV, which is 0.02 eV above its band gap of 4.28 eV; the index at 589 nm would be 1.95; the Abbe number would be 26.3; a film's efficiency would be 0.0%."]}, "run_times": {"this_property": ["r²SCAN single point (12 atoms, 4×4×4 k-mesh): 6 s on 4 vCPUs (Intel Xeon).", "HSE06 single point with band energies (12 atoms, 4×4×4 k-mesh, bands at 1 k-point): 59 s on 16 vCPUs (Intel Xeon).", "r²SCAN+SOC single point with band energies (12 atoms, 4×4×4 k-mesh, with a search for the band edges over many further k-points): 1.8 min on 16 vCPUs (Intel Xeon).", "r²SCAN+SOC single point with independent-particle optics (12 atoms, 5×5×5 k-mesh, 25×25×25 k-mesh for the optics, 120 empty bands): 56 min on 32 vCPUs (Intel Xeon).", "r²SCAN single point with independent-particle optics (12 atoms, 5×5×5 k-mesh, 25×25×25 k-mesh for the optics, 60 empty bands): 8.1 min on 16 vCPUs (Intel Xeon).", "r²SCAN single point with independent-particle optics (12 atoms, 5×5×5 k-mesh, 60 empty bands, k·p interpolation between the k-points): 80 s on 4 vCPUs (Intel Xeon).", "Together these used 33 vCPU-hours."]}}